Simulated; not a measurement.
{"formula": "Ba2GaGeAs", "space_group": "Pmmn", "property": "orbital make-up of the electronic states", "method": {"name": "r²SCAN+rVV10, with Löwdin's projections of the states", "program": "our DFT code", "known_error": "In our tests on 61 crystals, our DFT code and VASP agreed within 0.05 eV on a centre and 1 point on a share nine times in ten, but another choice of orbitals often changes a share by 10 to 60% of itself, and typically moves a centre by 0.1 eV, or by 0.3 for an early metal's d and 0.7 for a metal's p."}, "notes": ["Our DFT code projects the states on free atoms' orbitals, made orthogonal by Löwdin's method, and our own script averages over energy, so counts and shares are approximate.", "A shell's centre is the mean energy of the middle 80% of its filled states, over all its element's atoms, and its marks are the means around their 10% and 90% points. Its count includes its share of the bonds, so a formally empty shell has one too.", "Energies are from the Fermi level, and states are counted down to −17 eV. A shell may have gaps between its marks, so its centre is a mean and needn't be a level. Weight in a distant band can pull a mark far out, and the centre too.", "Densities of states are of both spins, and are converged to about 5%, except beside narrow peaks and in dips. Those at the Fermi level are averaged over about 0.1 eV, so beside a steep edge they take in its tail.", "The rest of the states lies in shells that aren't named, such as most elements' outer s, or in no orbital, as between the atoms. Most metals' empty p shells aren't projected on, so their neighbours' counts and shares take in part of that weight.", "The empty d shell of Ba is projected on for the shares, and not for the counts.", "The d shell of Ba is wide enough to take in part of the neighbours' states, so its weight at the Fermi level can be too high.", "These states are calculated without spin–orbit coupling, which would split Ba 5p."], "caution": "The crystal's structure or ground state is in some doubt; see the notes after the results.", "values": {"filled_shells": {"Ba 5p": {"electrons_per_atom": 6.0, "centre_eV": -13.56, "lower_mark_eV": -13.9, "upper_mark_eV": -12.9}, "Ga 4s": {"electrons_per_atom": 1.2, "centre_eV": -6.64, "lower_mark_eV": -10.3, "upper_mark_eV": -4.0}, "Ga 4p": {"electrons_per_atom": 2.2, "centre_eV": null, "lower_mark_eV": null, "upper_mark_eV": -0.9}, "Ge 4s": {"electrons_per_atom": 1.5, "centre_eV": -7.77, "lower_mark_eV": -9.1, "upper_mark_eV": -3.7}, "Ge 4p": {"electrons_per_atom": 3.5, "centre_eV": -1.6, "lower_mark_eV": -5.5, "upper_mark_eV": -0.4}, "As 4s": {"electrons_per_atom": 1.7, "centre_eV": -9.95, "lower_mark_eV": -11.4, "upper_mark_eV": -7.0}, "As 4p": {"electrons_per_atom": 4.6, "centre_eV": -1.73, "lower_mark_eV": -4.1, "upper_mark_eV": -0.6}}, "states_at_the_fermi_level_per_eV_per_atom": 0.063, "mean_states_per_eV_per_atom_in_ranges_from_the_fermi_level": {"−1.5 to 0 eV": 0.63, "−0.3 to 0 eV": 0.16, "0 to 0.3 eV": 0.075, "0 to 1.5 eV": 0.3}, "shares_at_the_fermi_level_percent": {"As 4p": 32, "Ba 5d": 29, "Ga 4p": 20, "Ge 4p": 15, "the rest": 3}, "states_at_the_fermi_level_per_eV_per_atom_of_its_element": {"Ba 5d": 0.046, "Ga 4s": 0.0, "Ga 4p": 0.064, "Ge 4s": 0.001, "Ge 4p": 0.048, "As 4s": 0.0, "As 4p": 0.1}}, "structure": {"origin_choice": 2, "cell": {"a": 4.398, "b": 8.691, "c": 8.17}, "sites": [["Ba", "4e", 0.25, 0.0155, 0.2243], ["Ga", "2a", 0.25, 0.25, 0.5903], ["Ge", "2b", 0.25, 0.75, 0.5649], ["As", "2a", 0.25, 0.25, 0.8901]], "relaxed_in": "r²SCAN+rVV10", "starting_structure": "a calculated one from the Alexandria database"}, "ground_state": {"method": "r²SCAN+rVV10", "program": "our DFT code", "energy_above_hull_meV_per_atom": 44, "magnetic_order": "none"}, "notes_on_the_results": {"notes": ["Part of Ga 4p lies far down, among the s bands, which pull its lower mark down to −10.3 eV, and can pull its centre too, which comes out at −3.53 eV, so neither is given as a value.", "Within 1.5 eV of the Fermi level the density of states, per eV and atom and averaged over about 0.1 eV, is highest (0.89) at −1.00 eV. It stays above half of that from −2.73 to −0.28 eV, which reaches beyond those 1.5 eV. Within 1.5 eV of the Fermi level it is lowest (0.044) at −0.05 eV.", "The remaining notes are on the crystal's structure and ground state.", "The ground state's bands, in r²SCAN+rVV10, touch or overlap only slightly, and that functional can close a real gap."]}, "run_times": {"this_property": ["Our DFT code, r²SCAN+rVV10 single point with density of states, 2 runs (10 atoms, 112 k-points, 960-point k-mesh for the density of states): 38 to 43 s each on 16 vCPUs (AMD EPYC).", "Of these, the runs added for the analysis of the shells (methods run: r²SCAN+rVV10) used 10 vCPU-minutes.", "Of these, the runs added for the analysis of the Fermi level (methods run: r²SCAN+rVV10) used 11 vCPU-minutes.", "A calculation may also rest on runs that weren't added for it."]}}